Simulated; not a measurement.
{"formula": "MnGe", "space_group": "P6_3/mmc", "property": "optical response and colour of a metal", "method": {"name": "r²SCAN", "program": "dft", "known_error": "In our tests on 21 metals, its reflectance near 633 nm missed the measured one by 4 percentage points in the median, but by 19 to 28 in copper, TiN and AuAl₂, and in an earlier test by 38 in VN."}, "notes": ["The spectrum is that of independent particles, without local fields or spin–orbit coupling. The free electrons' damping isn't calculated, but taken as 0.1 eV. The transitions between bands are smeared by 0.1 eV, and their lifetimes, which would smooth peaks and dips, are left out.", "A reflectance is a flat surface's at normal incidence, and the colour is that of its mirror reflection in daylight. They and ε are means over polarisations. The film is free-standing and has that mean ε, and the sunlight is AM1.5G. The sphere is far smaller than the wavelength, and a value for a range is a mean over photon energy.", "These are the figures of the magnetic order that is given, and can change much with that order. The plasma energy and colour can be far off if the moments are false.", "The lowest plasmon is taken as the first energy at which ε₁ rises through zero with an ε₂ under 2, or under 5 if that zero is sharp. The strongest peak of energy loss can lie far higher. Over 8 eV ε₁ often grazes zero, so the plasmon can be many eV wide, and another zero could have counted. Its energy hasn't been tested against measurement.", "The remaining notes are on the crystal's structure and ground state.", "r²SCAN can give a metal moments that are too large, or that the real one lacks, and can choose the wrong order.", "r²SCAN's large moments on Mn made several metals' volumes over 5% too large in our tests."], "structure": {"cell": {"a": 3.587, "c": 5.846}, "sites": [["Mn", "2a", 0, 0, 0], ["Ge", "2c", "1/3", "2/3", 0.25]], "relaxed_in": "r²SCAN", "starting_structure": "a guess, made by putting other elements into another crystal's structure, and relaxing or resizing it with learned potentials"}, "values": {"unscreened_plasma_energy_of_free_electrons_eV": 5.66, "least_unscreened_plasma_energy_over_polarisations_eV": 5.07, "polarisation_of_plasmon_and_onset": "across c", "lowest_plasmon_eV": 17.71, "interband_onset_eV": null, "reflectance_percent": {"450 nm": 50, "550 nm": 50, "633 nm": 49, "650 nm": 50}, "permittivity_at_633_nm": {"ε1": 2.2, "ε2": 15}, "interband_ε2": {"0.5 eV": 24, "0.75 eV": 29, "1 eV": 23, "1.25 eV": 19, "1.5 eV": 16, "2 eV": 14, "3 eV": 11, "5 eV": 9.1}, "colour_CIELAB": {"L*": 76, "a*": -2, "b*": 1, "C*": 2}, "sunlight_absorbed_by_an_opaque_piece_percent": 42, "daylight_through_a_10_nm_film_percent": 26, "width_of_hyperbolic_range_eV": 0.0, "absorption_of_a_small_sphere_in_water_um2_per_um3": {"400 to 700 nm": 17, "700 to 1350 nm": 6.6}, "mean_interband_ε2_from_800_to_2500_nm": 22}, "ground_state": {"method": "r²SCAN", "program": "dft", "energy_above_hull_meV_per_atom": 30, "magnetic_order": "ferromagnetic"}, "notes_on_the_results": {"notes": ["The free electrons' plasma energy is 5.66 eV (5.9 across c and 5.1 along c). The plasmon is given for light polarised across c, where the crystal conducts best. That polarisation's ε₁ first rises through zero at 2.82 eV, but with an ε₂ of 11 that is too damped to count as a plasmon. The lowest zero that is sharp, or has little loss, is the plasmon at 17.71 eV.", "Up to 8 eV, the mean ε₂ of the transitions between bands has local peaks of 29 at 0.8 eV, 19 at 2.4 eV and 13 at 3.8 eV. For light polarised across c, the ε₂ of the transitions between bands is already over 1 at 0.3 eV, the lowest energy that is looked at, so no onset is given. A clear window, in which it stays under 1 just above the plasmon, is looked for only where the plasmon lies under 5 eV.", "At 633 nm, by axis, ε is −2.5 + 14i across c and 12 + 16i along c. Depending on the polarisation, it reflects 52% across c and 45% along c, a contrast of 7 points.", "The absorption of a small sphere of it in water has no strong, clear peak between 0.5 and 5 eV, but rises to 58 μm² per μm³ by 5 eV. The sphere's plasmon needs ε₁ near −3.5 and a small ε₂.", "From 1.10 eV to 2.46 eV, ε₁ is negative for one polarisation and positive for another, and that is the widest of several such stretches. But to count as hyperbolic it has to be larger in size than ε₂ in both, and no such range is 0.05 eV wide. Within that stretch it comes nearest at 1.64 eV, where ε is −7.3 + 16i across c and 7.0 + 15i along c.", "The remaining notes are on the crystal's structure and ground state.", "The crystal's relaxation began in space group Cmcm with 4 atoms in the primitive cell, and ended within 0.03 Å of the higher symmetry of space group P6_3/mmc."]}, "run_times": {"this_property": ["r²SCAN single point with independent-particle optics (4 atoms, 3,456 k-points, 1,728-point k-mesh for the optics, 65 bands, k·p interpolation between the k-points, spin-polarised): 51 s on 16 vCPUs (AMD EPYC)."]}}